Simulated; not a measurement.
{"formula": "LiBa2Ag3Sb4", "space_group": "P-4m2", "property": "optical response and colour of a metal", "method": {"name": "r²SCAN+rVV10", "program": "dft", "known_error": "In our tests on 21 metals, its reflectance near 633 nm missed the measured one by 4 percentage points in the median, but by 19 to 28 in copper, TiN and AuAl₂, and in an earlier test by 38 in VN."}, "notes": ["The spectrum is that of independent particles, without local fields or spin–orbit coupling. The free electrons' damping isn't calculated, but taken as 0.1 eV. The transitions between bands are smeared by 0.1 eV, and their lifetimes, which would smooth peaks and dips, are left out.", "A reflectance is a flat surface's at normal incidence, and the colour is that of its mirror reflection in daylight. They and ε are means over polarisations. The film is free-standing and has that mean ε, and the sunlight is AM1.5G. The sphere is far smaller than the wavelength, and a value for a range is a mean over photon energy. The dip is the lowest clear local minimum from 390 to 750 nm, and its place is only rough.", "r²SCAN+rVV10 puts the filled d bands of Ag too high, so any transitions from them begin too low, in a true metal by some tenths of an eV.", "The lowest plasmon is taken as the first energy at which ε₁ rises through zero with an ε₂ under 2, or under 5 if that zero is sharp. The strongest peak of energy loss can lie far higher. Over 8 eV ε₁ often grazes zero, so the plasmon can be many eV wide, and another zero could have counted. Its energy hasn't been tested against measurement."], "values": {"unscreened_plasma_energy_of_free_electrons_eV": 4.18, "least_unscreened_plasma_energy_over_polarisations_eV": 1.5, "polarisation_of_plasmon_and_onset": "across c", "lowest_plasmon_eV": 11.41, "interband_onset_eV": null, "reflectance_percent": {"450 nm": 40, "550 nm": 33, "633 nm": 31, "650 nm": 29}, "permittivity_at_633_nm": {"ε1": 8.8, "ε2": 6.8}, "dip_in_reflectance": {"wavelength_nm": 670, "reflectance_percent": 28}, "interband_ε2": {"0.5 eV": 24, "0.75 eV": 14, "1 eV": 7.8, "1.25 eV": 5.0, "1.5 eV": 3.9, "2 eV": 7.4, "3 eV": 13, "5 eV": 6.8}, "colour_CIELAB": {"L*": 64, "a*": 1, "b*": -8, "C*": 8}, "sunlight_absorbed_by_an_opaque_piece_percent": 52, "daylight_through_a_10_nm_film_percent": 41, "width_of_hyperbolic_range_eV": 0.81, "absorption_of_a_small_sphere_in_water_um2_per_um3": {"400 to 700 nm": 13, "700 to 1350 nm": 12}, "mean_interband_ε2_from_800_to_2500_nm": 9.9}, "structure": {"cell": {"a": 4.773, "c": 11.726}, "sites": [["Li", "1a", 0, 0, 0], ["Ba", "2g", 0, 0.5, 0.2414], ["Ag", "1b", 0.5, 0.5, 0], ["Ag", "2g", 0, 0.5, 0.6366], ["Sb", "1c", 0.5, 0.5, 0.5], ["Sb", "1d", 0, 0, 0.5], ["Sb", "2g", 0, 0.5, 0.8693]], "relaxed_in": "r²SCAN+rVV10", "starting_structure": "a calculated one from the Alexandria database"}, "ground_state": {"method": "r²SCAN+rVV10", "program": "dft", "energy_above_hull_meV_per_atom": 5, "magnetic_order": "none"}, "notes_on_the_results": {"notes": ["The free electrons' plasma energy is 4.18 eV (5.0 across c and 1.5 along c). The plasmon is given for light polarised across c, where the crystal conducts best. That polarisation's ε₁ first rises through zero at 1.78 eV, but with an ε₂ of 3.7 that is too damped to count as a plasmon. With such a loss a zero counts only if its width is under a fifth of its energy, and this one's width is 0.36 eV. The lowest zero that is sharp, or has little loss, is the plasmon at 11.41 eV.", "Up to 8 eV, the mean ε₂ of the transitions between bands has a local peak of 13 at 3.0 eV. For light polarised across c, the ε₂ of the transitions between bands is already over 1 at 0.3 eV, the lowest energy that is looked at, so no onset is given. A clear window, in which it stays under 1 just above the plasmon, is looked for only where the plasmon lies under 5 eV.", "At 633 nm, by axis, ε is 2.9 + 5.0i across c and 20 + 10i along c. Depending on the polarisation, it reflects 24% across c and 44% along c, a contrast of 20 points.", "Between 0.5 and 5 eV, a small sphere of it in water absorbs with its most prominent peak at 1.64 eV, where its cross-section for each volume is 31 μm² per μm³ and ε is −3.0 + 3.8i for the polarisation that absorbs most. By 5 eV that cross-section has risen further, to 78. The sphere's plasmon needs ε₁ near −3.5 and a small ε₂.", "From 0.79 eV to 1.60 eV the crystal is hyperbolic: ε₁ is negative for one polarisation and positive for another, and in both larger in size than ε₂. The loss matters least at 1.08 eV, where ε is −21 + 10i across c and 9.9 + 3.0i along c. Its lower end is set by the positive ε₁, and just beyond it ε is 4.9 + 5.0i along c. Its upper end is set by the negative ε₁, and just beyond it ε is −3.7 + 3.9i across c."]}, "run_times": {"this_property": ["r²SCAN+rVV10 single point with independent-particle optics (10 atoms, 256 k-points, 128-point k-mesh for the optics, 156 bands, k·p interpolation between the k-points): 2.2 min on 4 vCPUs (Intel Xeon)."]}}